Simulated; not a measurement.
{"formula": "Zr3Cu2In3", "space_group": "P-62m", "property": "orbital make-up of the electronic states", "method": {"name": "r²SCAN, with Löwdin's projections of the states", "program": "our DFT code", "known_error": "In our tests on 61 crystals, our DFT code and VASP agreed within 0.05 eV on a centre and 1 point on a share nine times in ten, but another choice of orbitals often changes a share by 10 to 60% of itself, and typically moves a centre by 0.1 eV, or by 0.3 for an early metal's d and 0.7 for a metal's p."}, "notes": ["Our DFT code projects the states on free atoms' orbitals, made orthogonal by Löwdin's method, and our own script averages over energy, so counts and shares are approximate.", "A shell's centre is the mean energy of the middle 80% of its filled states, over all its element's atoms, and its marks are the means around their 10% and 90% points. Its count includes its share of the bonds, so a formally empty shell has one too.", "Energies are from the Fermi level, and states are counted down to −12 eV, or −17 for Zr 4d, In 5s and In 5p. A shell may have gaps between its marks, so its centre is a mean and needn't be a level. Weight in a distant band can pull a mark far out, and the centre too.", "Densities of states are of both spins, and are converged to about 5%, except beside narrow peaks and in dips. Those at the Fermi level are averaged over about 0.1 eV, so beside a steep edge they take in its tail.", "The rest of the states lies in shells that aren't named, such as most elements' outer s, or in no orbital, as between the atoms. Most metals' empty p shells aren't projected on, so their neighbours' counts and shares take in part of that weight.", "These states are calculated without spin–orbit coupling, which would split In 5p."], "structure": {"cell": {"a": 7.363, "c": 3.338}, "sites": [["Zr", "3f", 0.4125, 0, 0], ["Cu", "2d", "1/3", "2/3", 0.5], ["In", "3g", 0.7612, 0, 0.5]], "relaxed_in": "r²SCAN", "starting_structure": "a calculated one from the Alexandria database"}, "values": {"filled_shells": {"Zr 4d": {"electrons_per_atom": 3.2, "centre_eV": -1.77, "lower_mark_eV": -4.8, "upper_mark_eV": -0.2}, "Cu 3d": {"electrons_per_atom": 9.6, "centre_eV": -3.38, "lower_mark_eV": -3.8, "upper_mark_eV": -2.6}, "In 5s": {"electrons_per_atom": 1.1, "centre_eV": -5.94, "lower_mark_eV": -8.2, "upper_mark_eV": -2.4}, "In 5p": {"electrons_per_atom": 2.3, "centre_eV": -2.69, "lower_mark_eV": -6.3, "upper_mark_eV": -0.6}}, "states_at_the_fermi_level_per_eV_per_atom": 0.73, "mean_states_per_eV_per_atom_in_ranges_from_the_fermi_level": {"−1.5 to 0 eV": 0.72, "−0.3 to 0 eV": 1.1, "0 to 0.3 eV": 0.38, "0 to 1.5 eV": 0.49}, "shares_at_the_fermi_level_percent": {"Zr 4d": 74, "In 5p": 10, "Cu 3d": 9, "In 5s": 1, "the rest": 7}, "states_at_the_fermi_level_per_eV_per_atom_of_its_element": {"Zr 4d": 1.43, "Cu 3d": 0.25, "In 5s": 0.011, "In 5p": 0.2}}, "ground_state": {"method": "r²SCAN", "program": "our DFT code", "energy_above_hull_meV_per_atom": 31, "magnetic_order": "none"}, "notes_on_the_results": {"notes": ["Within 1.5 eV of the Fermi level the density of states, per eV and atom and averaged over about 0.1 eV, is highest (1.30) at the upper end of that range. Within 1.5 eV of the Fermi level it is lowest (0.19) at +0.40 eV."]}, "run_times": {"this_property": ["Our DFT code, r²SCAN single point with density of states (8 atoms, 396 k-points, 2,420-point k-mesh for the density of states): 22 s on 16 vCPUs (AMD EPYC)."]}}